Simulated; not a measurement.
{"formula": "TlMnSbSe3", "space_group": "P2_1/m", "property": "orbital make-up of the electronic states", "method": {"name": "r²SCAN+rVV10, with Löwdin's projections of the states", "program": "our DFT code", "known_error": "In our tests on 61 crystals, our DFT code and VASP agreed within 0.05 eV on a centre and 1 point on a share nine times in ten, but another choice of orbitals often changes a share by 10 to 60% of itself, and typically moves a centre by 0.1 eV, or by 0.3 for an early metal's d and 0.7 for a metal's p."}, "notes": ["Our DFT code projects the states on free atoms' orbitals, made orthogonal by Löwdin's method, and our own script averages over energy, so counts and shares are approximate.", "A shell's centre is the mean energy of the middle 80% of its filled states, over all its element's atoms, and its marks are the means around their 10% and 90% points. Its count includes its share of the bonds, so a formally empty shell has one too.", "Energies are from the valence-band top, and states are counted down to −12 eV, or −17 for Tl 6s, Tl 6p, Sb 5s, Sb 5p and Se 4p. A shell may have gaps between its marks, so its centre is a mean and needn't be a level. Weight in a distant band can pull a mark far out, and the centre too.", "The shares of the highest filled and the lowest empty state are means over any states that are degenerate with them. Those within 0.3 eV can differ, since a flatter band nearby can outweigh that state.", "The rest of the states lies in shells that aren't named, such as most elements' outer s, or in no orbital, as between the atoms. Most metals' empty p shells aren't projected on, so their neighbours' counts and shares take in part of that weight.", "These states are calculated without spin–orbit coupling, which would split Sb 5p, Se 4p and Tl 6p.", "The remaining notes are on the crystal's structure and ground state.", "Without a U, the gap in r²SCAN+rVV10 of a compound with moments on an open d shell can be several times too narrow.", "With spin–orbit coupling a gap in r²SCAN+rVV10 is usually too narrow, so it needn't be nearer the real one than the gap without.", "r²SCAN+rVV10 can choose the wrong magnetic order, or give one to a crystal that really has none."], "values": {"filled_shells": {"Tl 6s": {"electrons_per_atom": 1.9, "centre_eV": -4.71, "lower_mark_eV": -6.0, "upper_mark_eV": -1.2}, "Tl 6p": {"electrons_per_atom": 1.0, "centre_eV": null, "lower_mark_eV": null, "upper_mark_eV": -1.0}, "Mn 3d": {"electrons_per_atom": 5.4, "centre_eV": -2.84, "lower_mark_eV": -4.1, "upper_mark_eV": -1.0}, "Sb 5s": {"electrons_per_atom": 1.9, "centre_eV": -8.29, "lower_mark_eV": -12.4, "upper_mark_eV": -0.9}, "Sb 5p": {"electrons_per_atom": 2.4, "centre_eV": null, "lower_mark_eV": null, "upper_mark_eV": -2.0}, "Se 4p": {"electrons_per_atom": 4.6, "centre_eV": -2.62, "lower_mark_eV": -5.2, "upper_mark_eV": -0.7}}, "shares_within_0.3_eV_of_the_valence_band_top_percent": {"Se 4p": 64, "Mn 3d": 12, "Tl 6s": 9, "Sb 5s": 8, "Sb 5p": 2, "Tl 6p": 2, "the rest": 3}, "shares_within_0.3_eV_of_the_conduction_band_bottom_percent": {"Sb 5p": 46, "Tl 6p": 16, "Se 4p": 14, "Mn 3d": 6, "Tl 6s": 1, "Sb 5s": 1, "the rest": 16}, "shares_of_the_highest_filled_state_percent": {"Se 4p": 64, "Tl 6s": 14, "Sb 5s": 11, "Mn 3d": 5, "Tl 6p": 1, "Sb 5p": 1, "the rest": 4}, "shares_of_the_lowest_empty_state_percent": {"Sb 5p": 46, "Tl 6p": 20, "Se 4p": 9, "Mn 3d": 6, "Sb 5s": 1, "the rest": 18}}, "structure": {"cell": {"a": 8.874, "b": 4.157, "c": 9.541, "beta": 102.64}, "sites": [["Tl", "2e", 0.1838, 0.25, 0.2251], ["Mn", "2e", 0.08, 0.25, 0.5997], ["Sb", "2e", 0.6639, 0.25, 0.1293], ["Se", "2e", 0.1181, 0.25, 0.8718], ["Se", "2e", 0.5665, 0.25, 0.8473], ["Se", "2e", 0.7982, 0.25, 0.4806]], "relaxed_in": "r²SCAN+rVV10", "starting_structure": "a calculated one from the Alexandria database"}, "ground_state": {"method": "r²SCAN+rVV10", "program": "our DFT code", "energy_above_hull_meV_per_atom": 31, "magnetic_order": "antiferromagnetic"}, "notes_on_the_results": {"notes": ["Part of Tl 6p lies far down, among the s bands, which pull its lower mark down to −13.2 eV, and can pull its centre too, which comes out at −4.63 eV, so neither is given as a value.", "Part of Sb 5p lies far down, among the s bands, which pull its lower mark down to −10.8 eV, and can pull its centre too, which comes out at −4.18 eV, so neither is given as a value."]}, "run_times": {"this_property": ["Our DFT code, r²SCAN+rVV10 single point with density of states (12 atoms, 54 k-points, 546-point k-mesh for the density of states, spin-polarised): 4.0 min on 16 vCPUs (Intel Xeon)."]}}